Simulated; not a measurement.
{"what": "The passage of one Zr atom through graphene with a six-atom hole (one ring) whose 6 rim atoms each carry one F.", "series": ["Metals through graphene with a six-atom hole (one ring) whose 6 rim atoms each carry one F (the metal changes)", "Zr through openings in graphene (the opening changes)"], "method": "Plane-wave PAW DFT in our DFT code, with a smooth cutoff about 570 eV, Gaussian smearing of 0.05 eV, a dipole correction and a search for lower electronic states at each minimum and top. Structures, and every value that names no other method, are from r²SCAN+rVV10 on a shifted 2×2 k-mesh, at its own lattice constant. The values of HSE06+rVV10, rev-vdW-DF2, RPBE are single points at those structures, and not their own minima or saddles. HSE06's rVV10 has our DFT code's own fitted damping. RPBE has no dispersion. Each value under energies includes the change that r²SCAN+rVV10 gave on a shifted 4×4 k-mesh. The periodic cell is neutral, with one guest, and the sheet free-standing, with no substrate, metal film or field. Energies are static, with no zero-point or thermal terms, and with collinear spin and no spin–orbit coupling.", "search": "The learned potential PET-MAD-S 1.6 proposed the structures: it dropped the atom on up to ten spots of each face (or of one, where they're alike) and put it at 16 random places in the sheet, all within 2.3 Å of the defect's middle, and relaxed 1 way through, of which 1 had its minima relaxed in DFT. The minima and tops given here were then relaxed in r²SCAN+rVV10, with every atom free and the cell fixed, the tops by a climbing elastic band. The atom was also dropped into the widest channel in r²SCAN+rVV10 itself. The path is the lowest over all those hops, which may be joined through copies by symmetry. Hops that looked far lower than the highest weren't climbed. No path was tried on which the atom stays behind in place of one of the sheet's, so a lower route may exist.", "lab_check": "The barriers are unchecked, as we found no measured one for a metal's passage through a known opening. Against related measurements, mostly on supported sheets or bulk crystals, r²SCAN+rVV10 missed two of our marks. Taking a top under the free atom's energy plus 0.3 eV as passable, it gave 4 of 5 reported outcomes (3 of them inferred with DFT's help), but not the only one that was blocked, Au at bilayer silica. For K on graphene it gave a binding 46% (0.46 eV) stronger, and a height just over 7% lower, than those on graphite, against marks of 25% and 7%. It met our marks on 6 bond lengths in graphene's holes (1.2% off on average; 4 are EXAFS fits of N-doped carbon powders) and on adatoms' sites and magnetism (5 of 6 right, but not Co's site).", "known_errors": "The search can miss a lower path or minimum. A second one, with other random starts and twice the effort, moved 5 of 58 random cases' barriers by over 0.1 eV: one down by 0.4 eV (53%), and four up by 8 to 14%. Another learned potential led DFT to a barrier over 0.1 eV lower in 2 of 27 (by 4 to 5%), and to such a deeper minimum in 1 of 28 (by 7% of its binding). Cells about twice as large moved 10 barriers by 0.05 eV on average (1.5% of their mean, but 45% of the smallest), and their binding energies by up to 7%, though the cases that depend most on the k-mesh weren't among them. In 4 cases VASP, on the same structures, differed by up to 0.02 eV in the barrier (at most 8%) and up to 0.13 eV in the binding energy (29% of that one).", "definitions": "A minimum counts if the guest has pulled none of the sheet's atoms from its place and lies within 3.1 Å of the defect's axis, or else only where no other was found. A landing is the lowest such one that an atom dropped from that side relaxed into, which can lie within the sheet, or at which the proposed paths stopped at over 0.5 Å from the middle on that side, if the way from there has the same top. A barrier is the path's top over that landing, so it leaves out the energy to get away again afterwards. The binding energy is the free atom's and the empty sheet's, less that of the deepest minimum that counts, which needn't lie on the path. A height is over the sheet's middle plane, as that lies about the atom. The solid metal is hcp Zr.", "empty_sheet": {"cell": "C66F6", "unstrained_lattice_constant_A": 2.455, "faces_are_alike": true, "widest_straight_channel_radius_to_the_nuclei_A": 1.74, "buckling_A": 0.48, "cell_moment_muB": {"r²SCAN+rVV10": 0.0, "HSE06+rVV10": 0.0, "rev-vdW-DF2": 0.0, "RPBE": 0.0}, "work_function_of_the_upper_face_eV": 4.32, "about": "This is the lowest form that was found from starts near the plain cut. One whose atoms have hopped to other sites could be lower.", "largest_move_as_the_opening_relaxed_A": 0.26}, "free_atom_moment_muB": {"r²SCAN+rVV10": 4.0, "HSE06+rVV10": 4.0, "rev-vdW-DF2": 2.0, "RPBE": 2.0}, "outcome": "A trap lies on the path, out of which the atom has to climb about 8.3 eV in r²SCAN+rVV10, more than the barrier from above.", "energies": {"barrier_from_above_eV": {"r²SCAN+rVV10": 0.4, "HSE06+rVV10": 0.6, "rev-vdW-DF2": 0.29, "RPBE": 0.32}, "binding_energy_eV": {"r²SCAN+rVV10": 2.21, "HSE06+rVV10": 2.35, "rev-vdW-DF2": 2.52, "RPBE": 1.74}, "top_over_the_free_atom_eV": {"r²SCAN+rVV10": -1.81, "HSE06+rVV10": -1.75, "rev-vdW-DF2": -2.23, "RPBE": -1.42}, "deepest_minimum_over_the_solid_metal_eV": {"r²SCAN+rVV10": 3.75}, "top_over_the_solid_metal_eV": {"r²SCAN+rVV10": 4.15}, "deepest_minimum_over_an_adatom_on_the_perfect_sheet_eV": {"r²SCAN+rVV10": -0.35, "HSE06+rVV10": -0.34, "rev-vdW-DF2": -0.37, "RPBE": -0.35}, "top_over_an_adatom_on_the_perfect_sheet_eV": {"r²SCAN+rVV10": 0.06, "HSE06+rVV10": 0.26, "rev-vdW-DF2": -0.08, "RPBE": -0.03}}, "agreement": {"barrier_from_above": "The 4 functionals span 0.31 eV (77% of r²SCAN+rVV10's value), and agree on the sign.", "binding_energy": "The 4 functionals span 0.78 eV (35% of r²SCAN+rVV10's value), and agree on the sign.", "top_over_the_free_atom": "The 4 functionals span 0.81 eV (45% of r²SCAN+rVV10's value), and agree on the sign."}, "landing_from_above": {"height_A": 1.93, "nearest_neighbours_A": {"C": [2.09, 2.4, 2.41], "F": [2.29, 2.29]}, "guest_hirshfeld_moment_muB": 1.28, "guest_bader_charge_e": 1.35, "largest_move_of_a_sheet_atom_A": 0.63, "cell_moment_muB": {"r²SCAN+rVV10": 2.0, "HSE06+rVV10": 2.0, "rev-vdW-DF2": 1.82, "RPBE": 1.9}, "about_the_moments": "On the finer k-mesh r²SCAN+rVV10 gives the cell 1.79 μB, so these moments, and the splitting of any levels, come partly from the coarser one.", "work_function_of_the_upper_face_eV": 3.21}, "top_of_the_path": {"height_A": 1.91, "nearest_neighbours_A": {"C": [2.08, 2.41, 2.47], "F": [2.09, 2.29]}, "guest_hirshfeld_moment_muB": 1.17, "guest_bader_charge_e": 1.45, "largest_move_of_a_sheet_atom_A": 0.59, "cell_moment_muB": {"r²SCAN+rVV10": 2.0, "HSE06+rVV10": 2.0, "rev-vdW-DF2": 1.88, "RPBE": 1.91}, "about_the_moments": "On the finer k-mesh r²SCAN+rVV10 gives the cell 1.76 μB, so these moments, and the splitting of any levels, come partly from the coarser one.", "work_function_of_the_upper_face_eV": 3.46, "energy_of_bending_the_sheet_alone_eV": 2.29}, "lower_minimum_with_an_atom_of_the_sheet_out_of_its_place": {"under_the_deepest_that_counts_eV": 7.88, "height_A": 0.0, "from_the_axis_A": 0.77, "nearest_neighbours_A": {"F": [1.96, 1.96, 2.24, 2.24, 2.5, 2.51], "C": [2.24, 2.24]}, "sheet_bonds_opened": ["C–F from 1.33 to 2.86 Å", "C–F from 1.33 to 2.85 Å"]}, "path": {"about": "From above to below, in r²SCAN+rVV10, without the finer mesh. Energies count from the landing from above, and the images' include the smearing's entropy.", "steps": [{"minimum_eV": 0.0, "height_A": 1.93, "nearest_neighbours_A": {"C": [2.09, 2.4, 2.41], "F": [2.29, 2.29]}}, {"hop": "climbed", "top_eV": 0.41, "images_height_A": [1.93, 1.91, 1.72, 1.15, 0.44, 0.07, 0.0], "images_eV": [0.0, 0.41, -1.8, -3.82, -5.24, -7.62, -7.88], "images_cell_moment_muB": [2.0, 2.0, 0.0, 0.0, 0.0, 0.0, 0.0]}, {"minimum_eV": -7.88, "height_A": 0.0, "nearest_neighbours_A": {"F": [1.96, 1.96, 2.24, 2.24, 2.5, 2.51], "C": [2.24, 2.24]}}, {"hop": "a copy of another by symmetry", "top_eV": 0.41, "images_height_A": [-0.0, -0.07, -0.44, -1.15, -1.72, -1.91, -1.93], "images_eV": [-7.88, -7.62, -5.24, -3.82, -1.8, 0.41, 0.0], "images_cell_moment_muB": [0.0, 0.0, 0.0, 0.0, 0.0, 2.0, 2.0]}, {"minimum_eV": 0.0, "height_A": -1.93, "nearest_neighbours_A": {"C": [2.09, 2.4, 2.41], "F": [2.29, 2.29]}}], "crosses_this_far_from_the_axis_A": 0.8}, "structures": {"about": "Cartesian positions in Å, from r²SCAN+rVV10, of the guest and of 24 of the sheet's atoms about its way.", "cell": [[14.728, 0.0, 0.0], [-7.364, 12.755, 0.0], [0.0, 0.0, 14.0]], "empty": ["C -1.23 3.56 0.01", "C 0.00 2.94 0.24", "C -1.23 4.97 -0.11", "C 2.54 -1.47 0.24", "C 2.54 1.47 -0.24", "C 1.23 3.56 0.01", "C 2.47 2.84 -0.01", "C -4.92 -1.42 -0.11", "C -4.92 1.42 0.11", "C -3.69 0.72 -0.01", "C -2.47 -2.84 0.01", "C -1.23 -3.56 -0.01", "C -3.69 -0.72 0.01", "C -2.54 -1.47 0.24", "C -2.54 1.47 -0.24", "C -3.69 3.55 0.11", "C -2.47 2.84 -0.01", "C 0.00 -2.94 -0.24", "F -1.50 -0.87 0.82", "F -1.50 0.87 -0.82", "F 0.00 1.74 0.82", "F 1.50 0.87 -0.82", "F 1.50 -0.87 0.82", "F 0.00 -1.74 -0.82"], "landing_from_above": ["Zr -1.99 1.15 1.75", "C -1.23 3.56 0.10", "C 0.01 2.95 0.20", "C -1.22 4.97 -0.02", "C 2.54 -1.47 0.19", "C 2.56 1.47 -0.31", "C 1.24 3.55 0.00", "C 2.48 2.84 -0.05", "C -4.92 -1.43 -0.02", "C -4.93 1.43 0.13", "C -3.68 0.73 0.09", "C -2.45 -2.84 -0.01", "C -1.22 -3.56 -0.06", "C -3.70 -0.71 0.09", "C -2.55 -1.48 0.19", "C -2.47 1.42 -0.27", "C -3.70 3.55 0.13", "C -2.47 2.83 0.09", "C 0.01 -2.95 -0.31", "F -1.42 -0.81 0.70", "F -1.75 1.01 -1.38", "F -0.01 1.64 0.70", "F 1.53 0.88 -0.92", "F 1.48 -0.86 0.74", "F 0.01 -1.76 -0.92"], "top_of_the_path": ["Zr -1.96 1.15 1.76", "C -1.22 3.56 0.03", "C 0.01 2.97 0.06", "C -1.22 4.97 -0.08", "C 2.54 -1.48 0.24", "C 2.54 1.47 -0.25", "C 1.25 3.56 -0.03", "C 2.48 2.85 -0.06", "C -4.93 -1.43 -0.02", "C -4.92 1.42 0.13", "C -3.69 0.72 0.05", "C -2.45 -2.84 -0.02", "C -1.21 -3.56 -0.06", "C -3.70 -0.72 0.09", "C -2.55 -1.48 0.19", "C -2.46 1.41 -0.25", "C -3.69 3.55 0.10", "C -2.46 2.83 0.10", "C 0.01 -2.94 -0.29", "F -1.44 -0.81 0.71", "F -1.72 1.00 -1.35", "F -0.05 1.61 1.05", "F 1.47 0.87 -0.77", "F 1.49 -0.89 0.82", "F 0.02 -1.75 -0.89"]}, "run_times": ["relaxation with r²SCAN+rVV10 in our DFT code (2 atoms): 4 s on 8 vCPUs (AMD EPYC).", "starting structures, relaxed by the learned potential PET-MAD-S 1.6 (72 atoms): 56 s on 4 vCPUs (AMD EPYC).", "r²SCAN+rVV10 relaxations in our DFT code, with searches for lower electronic states, 17 runs (72 to 73 atoms): 156 to 1,189 s each on 16 vCPUs (AMD EPYC, Intel Xeon).", "a search for resting places and paths, by the learned potential PET-MAD-S 1.6 (73 atoms): 1,167 s on 8 vCPUs (AMD EPYC).", "r²SCAN+rVV10 climbing elastic band in our DFT code, with a search for lower electronic states at its top (73 atoms): 2,408 s on 16 vCPUs (Intel Xeon).", "single points in our DFT code, with searches for lower electronic states, by r²SCAN+rVV10, rev-vdW-DF2, RPBE, 4 runs (1 to 73 atoms): 162 to 1,147 s each on 16 vCPUs (AMD EPYC, Intel Xeon).", "HSE06+rVV10 single point in our DFT code, started from r²SCAN+rVV10's, with searches for lower electronic states, 3 runs (72 to 73 atoms): 44 to 47 s each on one H100.", "single points in our DFT code, with searches for lower electronic states, by r²SCAN+rVV10 (72 atoms): 94 s on 16 vCPUs (AMD EPYC).", "HSE06+rVV10 single point in our DFT code, started from r²SCAN+rVV10's, with searches for lower electronic states (1 atoms): 23 s on one H200.", "r²SCAN+rVV10 single points of the free atom in our DFT code, from 2 starts of its spin, with searches for lower electronic states (1 atoms): 319 s on 8 vCPUs (Intel Xeon).", "rev-vdW-DF2 single points of the free atom in our DFT code, from 2 starts of its spin, with searches for lower electronic states (1 atoms): 199 s on 8 vCPUs (AMD EPYC).", "RPBE single points of the free atom in our DFT code, from 2 starts of its spin, with searches for lower electronic states (1 atoms): 49 s on 8 vCPUs (AMD EPYC).", "HSE06+rVV10 single points of the free atom in our DFT code, from 2 starts of its spin, with searches for lower electronic states (1 atoms): 359 s on 8 vCPUs (AMD EPYC).", "r²SCAN+rVV10 relaxation of the solid metal in our DFT code (2 atoms): 12 s on 8 vCPUs (AMD EPYC)."]}